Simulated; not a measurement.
{"formula": "CsTcF5", "space_group": "Pmc2_1", "property": "electric field gradients and quadrupole couplings", "method": {"name": "r²SCAN", "program": "dft", "known_error": "In our tests on 74 crystals, none a known magnet or with a U, 83 quadrupole couplings lay typically 10% from the measured ones, but small ones can be far off, and in four salts with nearly degenerate d orbitals Fe's Mössbauer splittings were mostly 1.6 to 3 times too large."}, "notes": ["The gradients are for atoms at rest. Vzz is the tensor's principal value of largest size. A coupling is the size of eQVzz/h, for the isotope's tabulated quadrupole moment Q (Stone, IAEA, INDC(NDS)-0833, 2021). A site's number counts its element's sites in the structure's order.", "The gradients are those of the magnetic state, whose order, uneven filling of the orbitals or slight distortion can give a site a gradient or an asymmetry that the structure's symmetry forbids. Where it makes a site's atoms differ, the largest is given. An NQR line leaves out the hyperfine field of that order, which would split it.", "The remaining notes are on the crystal's structure and ground state.", "r²SCAN can choose the wrong magnetic order, or give one to a crystal that really has none."], "caution": "Some of these results are doubtful; see the notes after them.", "structure": {"cell": {"a": 5.689, "b": 8.308, "c": 11.002}, "sites": [["Cs", "2a", 0, 0.1076, 0], ["Cs", "2b", 0.5, 0.3367, 0.334], ["Tc", "2a", 0, 0.432, 0.615], ["Tc", "2b", 0.5, 0.1473, 0.7285], ["F", "2a", 0, 0.2531, 0.5052], ["F", "2a", 0, 0.394, 0.2307], ["F", "2b", 0.5, 0.1271, 0.5549], ["F", "2b", 0.5, 0.1802, 0.9006], ["F", "4c", 0.2382, 0.4627, 0.0263], ["F", "4c", 0.2506, 0.3225, 0.7188], ["F", "4c", 0.2616, 0.0108, 0.2429]], "relaxed_in": "r²SCAN", "starting_structure": "a guess, made by putting other elements into another crystal's structure, and relaxing or resizing it with learned potentials"}, "values": {"sites": {"Cs1": {"Vzz_1e21_V_per_m2": 2.93, "asymmetry": 0.24, "Vzz_axis": "at 85° to its shortest bond (to F)", "isotope": "133Cs", "quadrupole_coupling_size_MHz": 0.243, "highest_NQR_line_MHz": 0.052}, "Cs2": {"Vzz_1e21_V_per_m2": -3.06, "asymmetry": 0.93, "Vzz_axis": "along a", "isotope": "133Cs", "quadrupole_coupling_size_MHz": 0.254, "highest_NQR_line_MHz": 0.049}, "Tc1": {"Vzz_1e21_V_per_m2": -9.14, "asymmetry": 0.08, "isotope": "99Tc", "quadrupole_coupling_size_MHz": 28.5, "highest_NQR_line_MHz": 4.75}, "Tc2": {"Vzz_1e21_V_per_m2": -10.5, "asymmetry": 0.09, "isotope": "99Tc", "quadrupole_coupling_size_MHz": 32.7, "highest_NQR_line_MHz": 5.44}, "F1": {"Vzz_1e21_V_per_m2": 10.3, "asymmetry": 0.01}, "F2": {"Vzz_1e21_V_per_m2": 10.0, "asymmetry": 0.03}, "F3": {"Vzz_1e21_V_per_m2": 10.2, "asymmetry": 0.02}, "F4": {"Vzz_1e21_V_per_m2": 10.4, "asymmetry": 0.1}, "F5": {"Vzz_1e21_V_per_m2": 12.5, "asymmetry": 0.05}, "F6": {"Vzz_1e21_V_per_m2": 12.8, "asymmetry": 0.11}, "F7": {"Vzz_1e21_V_per_m2": 12.3, "asymmetry": 0.06}}}, "ground_state": {"method": "r²SCAN", "program": "dft", "energy_above_hull_meV_per_atom": 0, "magnetic_order": "antiferromagnetic"}, "notes_on_the_results": {"notes": ["Where the asymmetry is near 1, Vzz's sign and axis say little.", "The remaining notes are on the crystal's structure and ground state.", "The crystal's relaxation moved far from the starting structure.", "Learned potentials relaxed some other structures of this formula and put them higher, and DFT didn't calculate them, so one may still be lower.", "Without a U, the gap in r²SCAN of a compound with moments on an open d shell can be several times too narrow."]}, "run_times": {"this_property": ["r²SCAN single point with electric field gradients (28 atoms, 90 k-points, spin-polarised): 1.9 min on 16 vCPUs (Intel Xeon)."]}}